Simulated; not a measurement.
{"formula": "Y3SnC", "space_group": "Pm-3m", "property": "vacancy", "of": {"defect": "Sn vacancy", "charge": 0}, "method": {"name": "r²SCAN supercell, relaxed in a fixed cell", "program": "dft", "known_error": "In 25 pure metals the vacancy's energy was 0.3 eV from the measured one on average and up to 1.1 eV off; no alloy or metallic compound was checked, and of magnetic compounds only two oxides, whose O vacancies were 0.3 and 0.9 eV too high."}, "notes": ["It is in a supercell of 50 atoms that repeats every 10.9 Å.", "Its cell was run without spin, so no moment was looked for.", "In the compound the chemical potential of Sn is at most its element's, and wherever it is lower, the vacancy costs less by as much.", "The values leave out spin–orbit coupling."], "values": {"formation_energy_with_its_atom_put_in_its_element_eV": 4.79, "the_same_with_no_atom_moved_eV": 4.82, "element_as": "grey Sn (space group Fd-3m)", "change_of_net_moment_muB": null}, "structure": {"cell": {"a": 4.887}, "sites": [["Y", "3c", 0, 0.5, 0.5], ["Sn", "1a", 0, 0, 0], ["C", "1b", 0.5, 0.5, 0.5]], "relaxed_in": "r²SCAN", "starting_structure": "a calculated one from the Materials Project"}, "ground_state": {"method": "r²SCAN", "program": "dft", "energy_above_hull_meV_per_atom": 0, "magnetic_order": "none"}, "notes_on_the_results": {"notes": ["Relaxing moves the nearest atoms: 12 Y by 0.03 Å outwards.", "A learned potential (PET-OMat) gave DFT its first guess, and found no other low minimum by pushing the atoms around this vacancy."]}, "run_times": {"this_property": ["The learned potential PET-OMat, relaxations of a supercell with a vacancy (49 atoms, 1 defect position): 19 s on 16 vCPUs (Intel Xeon).", "r²SCAN relaxation in a fixed cell, 2 runs (18 k-points): 33 s (49 atoms, 4 steps) and 34 s (50 atoms, 3 steps) on 16 vCPUs (AMD EPYC).", "r²SCAN single point, 2 runs (5 atoms): 10 s (180 k-points) and 36 s (1,440 k-points) on 4 vCPUs (AMD EPYC).", "r²SCAN single point, 2 runs (49 atoms): 19 s (18 k-points) and 2.4 min (144 k-points) on 16 vCPUs (AMD EPYC).", "Together these used 69 vCPU-minutes.", "Its runs, timed or not, include those on the perfect crystal, but not any shared ones behind its element's energy."]}}